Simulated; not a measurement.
{"formula": "WMoSe3S", "space_group": "P3m1", "property": "phonon spectrum", "method": {"name": "harmonic phonons by finite displacements in r²SCAN+rVV10", "program": "The DFT code for the forces and phonopy 4.13 for the interpolation, with our own scripts for the force constants and sums", "known_error": "In our tests of r²SCAN on insulators without moments, the highest optical frequency at Γ, without any longitudinal shift, was typically 1.3% from the measured one (91 crystals) and the entropy at 298 K 1.2% (62), with nine in ten within about 6 and 4%, but one soft polar mode was 30% too low."}, "notes": ["The force constants are from frozen waves at 4 distinct wavevectors, on a superlattice that is at least 6 Å across.", "The LO–TO splitting is from Born charges and ε∞ found by perturbation theory with r²SCAN.", "The sums over the modes are given whether or not the crystal survives to each temperature, and leave out anharmonicity and thermal expansion.", "An instability between the calculated wavevectors could be missed, as could a weak one to a uniform strain.", "The Debye temperature is that of a Debye spectrum with the same mean frequency, and can lie far from the usual one, which rests on the sound waves.", "The dispersion's lines are in the reciprocal axes of the conventional cell, and run from Γ up to the wave that doubles the primitive cell. A point with * is interpolated, which is least sure for the lowest branches, and can make a real mode imaginary. At ζ = 0 the longitudinal modes have their shift for that direction. On a superlattice under 10 Å across, a low mode with * can be off by half or more, as one was in our test of HfVGe.", "The values leave out spin–orbit coupling."], "caution": "Some of these results are doubtful; see the notes after them.", "values": {"has_imaginary_modes": false, "highest_frequency_cm-1": 423, "optical_frequencies_at_gamma_cm-1": [16, 16, 18, 18, 24, 24, 28, 31, 42, 170, 170, 171, 171, 176, 176, 245, 247, 250, 250, 254, 286, 286, 290, 290, 290, 290, 312, 340, 340, 357, 358, 418, 423], "frequencies_at_zone_boundary_cm-1": {"A": [9, 9, 10, 10, 15, 16, 22, 22, 23, 23, 37, 40, 170, 170, 171, 171, 176, 176, 245, 247, 250, 250, 254, 286, 286, 290, 290, 290, 290, 312, 340, 340, 358, 358, 418, 423], "M": [102, 112, 114, 125, 128, 131, 136, 140, 144, 162, 164, 167, 187, 188, 196, 208, 211, 218, 228, 228, 237, 245, 264, 269, 287, 287, 301, 301, 303, 303, 307, 323, 331, 352, 356, 400], "L": [102, 112, 114, 125, 128, 131, 136, 140, 144, 162, 164, 167, 187, 188, 196, 208, 211, 218, 228, 228, 237, 245, 264, 269, 287, 287, 301, 301, 303, 303, 307, 323, 331, 352, 356, 400]}, "dispersion_cm-1": {"(ζ, 0, 0)": {"ζ = 0": [0, 0, 0, 16, 16, 18, 18, 24, 24, 28, 31, 42, 170, 170, 171, 171, 176, 176, 245, 247, 250, 250, 254, 286, 286, 290, 290, 290, 292, 312, 340, 340, 357, 358, 418, 423], "ζ = 1/4*": [71, 78, 79, 81, 86, 86, 87, 88, 103, 123, 123, 124, 179, 180, 187, 198, 199, 206, 226, 227, 230, 248, 271, 287, 289, 289, 297, 302, 303, 315, 331, 331, 332, 346, 388, 409], "ζ = 1/2": [102, 112, 114, 125, 128, 131, 136, 140, 144, 162, 164, 167, 187, 188, 196, 208, 211, 218, 228, 228, 237, 245, 264, 269, 287, 287, 301, 301, 303, 303, 307, 323, 331, 352, 356, 400]}, "(ζ, ζ, 0)": {"ζ = 0": [0, 0, 0, 16, 16, 18, 18, 24, 24, 28, 31, 42, 170, 170, 171, 171, 176, 176, 245, 247, 250, 250, 254, 286, 286, 290, 290, 290, 292, 312, 340, 340, 357, 358, 418, 423], "ζ = 1/3*": [127, 133, 141, 142, 147, 147, 154, 154, 164, 166, 166, 167, 200, 200, 205, 206, 208, 210, 211, 215, 218, 250, 257, 270, 285, 286, 296, 296, 302, 302, 320, 324, 329, 343, 346, 397], "ζ = 1/2": [102, 112, 114, 125, 128, 131, 136, 140, 144, 162, 164, 167, 187, 188, 196, 208, 211, 218, 228, 228, 237, 245, 264, 269, 287, 287, 301, 301, 303, 303, 307, 323, 331, 352, 356, 400]}, "(0, 0, ζ)": {"ζ = 0": [0, 0, 0, 16, 16, 18, 18, 24, 24, 28, 31, 42, 170, 170, 171, 171, 176, 176, 245, 247, 250, 250, 254, 286, 286, 290, 290, 290, 290, 312, 340, 340, 358, 358, 418, 423], "ζ = 1/4*": [5, 5, 8, 13, 13, 20, 20, 23, 24, 24, 35, 41, 170, 170, 171, 171, 176, 176, 245, 247, 250, 250, 254, 286, 286, 290, 290, 290, 290, 312, 340, 340, 358, 358, 418, 423], "ζ = 1/2": [9, 9, 10, 10, 15, 16, 22, 22, 23, 23, 37, 40, 170, 170, 171, 171, 176, 176, 245, 247, 250, 250, 254, 286, 286, 290, 290, 290, 290, 312, 340, 340, 358, 358, 418, 423]}}, "density_of_states": {"bin_width_cm-1": 25, "percent_of_modes": [0, 2, 3, 5, 9, 10, 6, 8, 12, 7, 5, 9, 12, 7, 3, 1, 2]}, "mean_frequency_cm-1": 220, "mean_frequency_by_element_cm-1": {"W": 167, "Mo": 237, "Se": 197, "S": 324}, "debye_temperature_of_the_mean_frequency_K": 422, "widest_gap_cm-1": 0, "zero_point_energy_meV_per_atom": 40.9, "vibrational_free_energy_meV_per_atom": {"50 K": 41, "100 K": 38, "200 K": 24, "298 K": 0, "600 K": -114, "1000 K": -325}, "vibrational_entropy_J_per_K_mol_atoms": {"50 K": 2.1, "100 K": 7.7, "200 K": 19.0, "298 K": 27.5, "600 K": 44.0, "1000 K": 56.5}, "isochoric_heat_capacity_J_per_K_mol_atoms": {"50 K": 4.5, "100 K": 12.2, "200 K": 20.0, "298 K": 22.4, "600 K": 24.3, "1000 K": 24.7}, "isochoric_specific_heat_at_298_K_J_per_g_K": 0.245, "mean_on_site_force_constant_N_per_m": {"W": 386, "Mo": 365, "Se": 201, "S": 209}, "rms_displacement_along_one_axis_at_298_K_Å": {"W": 0.064, "Mo": 0.065, "Se": 0.072, "S": 0.073}, "rms_displacement_along_one_axis_at_0_K_Å": {"W": 0.027, "Mo": 0.032, "Se": 0.036, "S": 0.044}, "rms_displacement_by_axis_at_298_K_Å": {"W": {"c": 0.064, "perpendicular to c": 0.063}, "Mo": {"c": 0.065, "perpendicular to c": 0.065}, "Se": {"c": 0.07, "perpendicular to c": 0.074}, "S": {"c": 0.07, "perpendicular to c": 0.074}}}, "structure": {"cell": {"a": 3.267, "c": 25.938}, "sites": [["W", "1a", 0, 0, 0], ["W", "1b", "1/3", "2/3", 0.2461], ["Mo", "1a", 0, 0, 0.5004], ["Mo", "1b", "1/3", "2/3", 0.7541], ["Se", "1a", 0, 0, 0.1815], ["Se", "1a", 0, 0, 0.3108], ["Se", "1a", 0, 0, 0.6897], ["Se", "1a", 0, 0, 0.8185], ["Se", "1b", "1/3", "2/3", 0.4359], ["Se", "1b", "1/3", "2/3", 0.5648], ["S", "1b", "1/3", "2/3", 0.059], ["S", "1b", "1/3", "2/3", 0.941]], "relaxed_in": "r²SCAN+rVV10", "starting_structure": "a calculated one from the Alexandria database"}, "ground_state": {"method": "r²SCAN+rVV10", "program": "dft", "energy_above_hull_meV_per_atom": 11, "magnetic_order": "none"}, "notes_on_the_results": {"notes": ["The optical frequencies at Γ are without the shift of the longitudinal modes, which takes none above the highest.", "The zone's boundary is listed only where a wave doubles the cell. The softest mode there has 44% of its kinetic energy on Se and 43% on W, and moves the atoms mostly perpendicular to c.", "The spectrum has no gap wider than 6 cm⁻¹.", "The displacements are rough, since they rest on long waves that slide layers, chains or molecules past one another.", "The remaining notes are on the crystal's structure and ground state.", "At its size, the gap in r²SCAN+rVV10 is typically 20 to 40% too narrow, by our tests, and can be under half the real one."]}, "run_times": {"this_property": ["r²SCAN+rVV10 single point, 85 runs: from 25 s (12 atoms, 384 k-points) to 3.5 min (24 atoms, 192 k-points) on 16 vCPUs, summing to 2.0 h.", "r²SCAN DFPT permittivity and Born charges with their ground state (12 atoms, 144 k-points, 441-point k-mesh for the density and further k-points of its own for the field's response): 93 s on 16 vCPUs (Intel Xeon).", "phonopy, phonon spectrum and thermal properties from given force constants (12 atoms): 3 s on 4 vCPUs (AMD EPYC).", "phonopy, phonon density of states from given force constants (12 atoms): 2 s on 4 vCPUs (AMD EPYC).", "phonopy, phonon dispersion from given force constants (12 atoms): 2 s on 4 vCPUs (AMD EPYC).", "Together these used 32 vCPU-hours."]}}